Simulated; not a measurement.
{"title": "Si₂H₆(g) → Si₂H₅* + H*, at the two atoms of one dimer (bare Si and bare Si) on Si₀.₅Ge₀.₅(001)-2×1", "sort": "dissociative adsorption", "process": "epitaxy on Si₀.₅Ge₀.₅ from the vapour, or its doping, pretreatment or contamination", "equation": "Si₂H₆(g) → Si₂H₅* + H*", "surface": "Si₀.₅Ge₀.₅(001)-2×1: rows of dimers, eight to a cell. It is clean. The site is the two atoms of one dimer (Si and Si), which are bare. In the equation, * marks a group on the surface.", "molecules": ["disilane"], "series": [{"series": "dissociative adsorption, as the crystal changes (reaction: Si₂H₆(g) → Si₂H₅* + H*; face: (001)-2×1; cover of the other sites: none; site: the two atoms of one dimer)", "what_changes": "the crystal", "here": "Si₀.₅Ge₀.₅, at the two atoms of one dimer (bare Si and bare Si)"}, {"series": "dissociative adsorption, as the strain changes (reaction: Si₂H₆(g) → Si₂H₅* + H*; crystal: Si₀.₅Ge₀.₅; face: (001)-2×1; cover of the other sites: none; at the two atoms of one dimer (bare Si and bare Si))", "what_changes": "the strain", "here": "none"}, {"series": "dissociative adsorption, as the reaction changes (crystal: Si₀.₅Ge₀.₅; face: (001)-2×1; cover of the other sites: none; at the two atoms of one dimer (bare Si and bare Si))", "what_changes": "the reaction", "here": "Si₂H₆(g) → Si₂H₅* + H*"}], "method": {"slab": "The slab has 7 atomic layers, and was built at the weighted mean of the r²SCAN+rVV10 lattice constants of Si and Ge. Its atoms are in one fixed random arrangement, apart from the site's, and other arrangements would give other values. Its lowest two layers are held, as is the underside's ending of H. The top's reconstruction and cover were chosen, and weren't tested against others. For this record DFT relaxed all but the 64 held atoms of the slab's 144 (Ge₅₅Si₅₇H₃₂), in a periodic cell of 15.69 by 15.69 Å at 90° (2.46 nm²) that is 27.5 Å high.", "dft": "Plane-wave PAW DFT in our DFT code, with a cutoff of 510 eV (around which the plane waves fade out), the single k-point (0.25, 0.25), Gaussian smearing of 0.02 eV and a dipole correction. Each gas is one molecule in a box, at the same cutoff. Structures were converged on r²SCAN+rVV10's own forces, to 0.03 eV/Å unless a doubt says otherwise, by our optimiser, in which a learned potential only chooses the next point. Each energy is then a single point with a search for lower electronic states, magnetic ones included. The values in HSE06-D3(BJ), rev-vdW-DF2 and RPBE are such single points on r²SCAN+rVV10's structures, and not those methods' own minima or saddles. RPBE has no dispersion term, so can put a state that dispersion binds, as it does a large adsorbed molecule, far too high.", "search": "Paths were searched with the potential PET-MAD (PET-MAD-S 1.6, learned from r²SCAN without spin), with D3(BJ) added. From 2 choices of reacting atoms it relaxed 222 poses with the bonds half made, tried to climb from 35 of them to saddles, and drove the bonds from 20 other starts, and found 12 paths, repeats included. Some of those tries were on this slab with its other bare atoms of group IV capped by H, since the potential can let them catch the fragments. A saddle from there was only a first guess on the bare slab. 2 of the lowest paths were then tried in DFT. The record gives one that runs downhill from the gas if there is one, and otherwise the lowest, preferring those without side reactions. Each saddle has a negative curvature in DFT, and was followed down on both sides. A lower path, or another reaction altogether, may exist. Any barrier between the gas and the path's start wasn't searched for in DFT.", "zero_point_terms": "They are harmonic, from the vibrations of 14 atoms at and around the reacting bonds, with all the others held. Each is for r²SCAN+rVV10's own states, and needn't suit a method whose value is between others.", "warnings": "The optimiser's points go through the program's interface for dynamics, which can warn of a trajectory's energy whenever the search jumps to an unrelated structure. A real change of electronic state at a given structure shows against its single point, and is then listed as a doubt."}, "known_errors": ["This sort of step missed our check against measurements. Against 3 measured activation energies of hydrides' and HCl's sticking on Si(001) and Ge(001), with zero-point terms added and the lowest of our mechanisms for each, r²SCAN+rVV10 was off by 0.33 eV on average (98% of their mean size), and too low in each. On the same structures the error was 0.26 eV (77%) in HSE06-D3(BJ), 0.21 eV (62%) in rev-vdW-DF2, 0.19 eV (57%) in RPBE. An apparent activation energy of sticking is only a rough measure of the saddle's energy from the gas.", "In 94 random steps of this kind, a second search with two to four times the tries found a path more than 0.1 eV lower, or one with no barrier, in 6, where barriers averaged 1.0 eV. Six slower ones hadn't ended, and neither search can find a mechanism that wasn't among its routes.", "On our structures, mostly of non-metals, VASP's single points repeated 133 of r²SCAN+rVV10's barriers to 0.008 eV on average (1% of their mean size), and 159 reaction energies to 0.012 eV (1%). A finer k-mesh moved such values by under 0.01 eV on average (under 1%), and by 0.17 eV at most.", "Energies are electronic ones, extrapolated to no smearing, with no zero-point, thermal or entropy terms and no spin–orbit coupling. They hold for this slab and coverage, and the slab's size wasn't varied for this case."], "doubts": ["Some of these results are doubtful; see the notes after them."], "reacting_bonds": {"site_and_mechanism": "Si₂H₅ goes to a surface Si atom and H to the other", "bonds_to_form": ["Si146–Si11", "H147–Si12"], "bonds_to_break": ["Si146–H147"]}, "outcome": "One saddle was found on the path.", "values": [{"quantity": "barrier", "definition": "The energy of the saddle less that of the adsorbed complex. The path itself starts 0.13 eV above the latter, and no barrier between those two was calculated.", "eV": {"r²SCAN+rVV10": 0.27, "HSE06-D3(BJ)": 0.33, "rev-vdW-DF2": 0.34, "RPBE": 0.14}, "agreement": "The slab's 3 methods with dispersion span 0.07 eV, or 26% of r²SCAN+rVV10's value.", "zero_point_term_to_add_eV": {"r²SCAN+rVV10": -0.01}}, {"quantity": "saddle's energy from the gas", "definition": "The energy of the saddle less that of the reactants apart. It's negative where the saddle lies below the gas's level.", "eV": {"r²SCAN+rVV10": -0.38, "HSE06-D3(BJ)": -0.5, "rev-vdW-DF2": -0.23, "RPBE": 0.32}, "agreement": "The slab's 3 methods with dispersion agree on the sign, and span 0.27 eV, or 71% of r²SCAN+rVV10's value. RPBE, without dispersion, has the opposite sign to r²SCAN+rVV10.", "zero_point_term_to_add_eV": {"r²SCAN+rVV10": 0.01}}, {"quantity": "reverse barrier", "definition": "The energy of the saddle less that of the path's end.", "eV": {"r²SCAN+rVV10": 2.06, "HSE06-D3(BJ)": 2.08, "rev-vdW-DF2": 1.93, "RPBE": 1.85}, "agreement": "The slab's 3 methods with dispersion span 0.15 eV, or 7% of r²SCAN+rVV10's value.", "zero_point_term_to_add_eV": {"r²SCAN+rVV10": -0.03}}, {"quantity": "largest rise", "definition": "Each method's own largest rise from one state to a later one, between the reactants and the products, among the states that it calculated. In r²SCAN+rVV10 it's from the adsorbed complex to the saddle.", "eV": {"r²SCAN+rVV10": 0.27, "HSE06-D3(BJ)": 0.33, "rev-vdW-DF2": 0.34, "RPBE": 0.32}, "agreement": "The slab's 3 methods with dispersion span 0.07 eV, or 26% of r²SCAN+rVV10's value.", "zero_point_term_to_add_eV": {"r²SCAN+rVV10": -0.01}}, {"quantity": "adsorption energy", "definition": "The energy of the adsorbed complex less that of the reactants apart. It's negative where the gas binds, before it reacts. Only places near the reacting sites were searched.", "eV": {"r²SCAN+rVV10": -0.65, "HSE06-D3(BJ)": -0.83, "rev-vdW-DF2": -0.57, "RPBE": 0.18}, "agreement": "The slab's 3 methods with dispersion agree on the sign, and span 0.26 eV, or 40% of r²SCAN+rVV10's value. RPBE, without dispersion, has the opposite sign to r²SCAN+rVV10.", "zero_point_term_to_add_eV": {"r²SCAN+rVV10": 0.02}}, {"quantity": "reaction energy", "definition": "The energy of the path's end less that of the reactants apart. It's negative where the step releases energy. The product is the minimum in which this path ends, and may not be the lowest.", "eV": {"r²SCAN+rVV10": -2.44, "HSE06-D3(BJ)": -2.58, "rev-vdW-DF2": -2.15, "RPBE": -1.52}, "agreement": "The slab's 3 methods with dispersion agree on the sign, and span 0.43 eV, or 18% of r²SCAN+rVV10's value. RPBE, without dispersion, has the same sign as r²SCAN+rVV10.", "zero_point_term_to_add_eV": {"r²SCAN+rVV10": 0.04}}, {"quantity": "reaction energy to the lowest product found", "definition": "The same equation's energy, to the lowest product of a separate search over sites and conformers, which a learned potential proposed and DFT relaxed. No path to that product was calculated. This case's series take this value. Its route or site, before it relaxed: Si₂H₅ goes to a surface Si atom and H to the other. In it Si11 is bonded to Si146, Si27, Si12 and Ge23; Si12 is bonded to H147, Ge28, Si11 and Ge24; Si146 is bonded to H148, H149, Si11 and Si145; H147 is bonded to Si12. It's also held by Si15–H150.", "eV": {"r²SCAN+rVV10": -2.57, "HSE06-D3(BJ)": -2.7, "rev-vdW-DF2": -2.26, "RPBE": -1.55}, "agreement": "The slab's 3 methods with dispersion agree on the sign, and span 0.44 eV, or 17% of r²SCAN+rVV10's value. RPBE, without dispersion, has the same sign as r²SCAN+rVV10."}], "rate_constants": {"about": "log₁₀ of rates in s⁻¹ over one saddle at one site, by harmonic transition-state theory. Each takes its method's energies, and r²SCAN+rVV10's quantum vibrations of the atoms that the zero-point terms cover, with those under 50 cm⁻¹ raised to that. The spread is that of the methods with dispersion. It isn't the whole error, since tunnelling, other paths, anharmonic motion and the other atoms' entropy are left out. None is given where a barrier is too low for the theory, or from a molecule that the method binds by under 3kT. They haven't been checked against measurements, and aren't rates of growth or etching.", "tables": [{"of": "From the gas over the saddle. It's for a free site and an ideal gas at 1 Torr, and holds while adsorbed molecules mostly desorb again. None is given where they would mostly fill the site.", "rates": [{"celsius": 400, "log10_per_second": {"r²SCAN+rVV10": 3.8, "HSE06-D3(BJ)": null, "rev-vdW-DF2": 2.7, "RPBE": -1.4}}, {"celsius": 600, "log10_per_second": {"r²SCAN+rVV10": 3.4, "HSE06-D3(BJ)": 4.0, "rev-vdW-DF2": 2.5, "RPBE": -0.7}, "spread_in_decades": 1.5}, {"celsius": 800, "log10_per_second": {"r²SCAN+rVV10": 3.1, "HSE06-D3(BJ)": 3.7, "rev-vdW-DF2": 2.4, "RPBE": -0.2}, "spread_in_decades": 1.3}, {"celsius": 1000, "log10_per_second": {"r²SCAN+rVV10": 2.9, "HSE06-D3(BJ)": 3.4, "rev-vdW-DF2": 2.3, "RPBE": 0.2}, "spread_in_decades": 1.1}]}, {"of": "From the adsorbed complex over the saddle. The molecule can desorb instead, so this doesn't rank gases by how readily they react.", "rates": [{"celsius": 400, "log10_per_second": {"r²SCAN+rVV10": 10.0, "HSE06-D3(BJ)": 9.6, "rev-vdW-DF2": 9.5, "RPBE": null}, "spread_in_decades": 0.5}, {"celsius": 600, "log10_per_second": {"r²SCAN+rVV10": 10.5, "HSE06-D3(BJ)": 10.1, "rev-vdW-DF2": 10.0, "RPBE": null}, "spread_in_decades": 0.5}, {"celsius": 800, "log10_per_second": {"r²SCAN+rVV10": 10.7, "HSE06-D3(BJ)": 10.5, "rev-vdW-DF2": 10.4, "RPBE": null}, "spread_in_decades": 0.3}, {"celsius": 1000, "log10_per_second": {"r²SCAN+rVV10": 10.9, "HSE06-D3(BJ)": 10.7, "rev-vdW-DF2": 10.6, "RPBE": null}, "spread_in_decades": 0.3}]}, {"of": "Backwards from the path's end over the saddle.", "rates": [{"celsius": 400, "log10_per_second": {"r²SCAN+rVV10": -2.6, "HSE06-D3(BJ)": -2.8, "rev-vdW-DF2": -1.6, "RPBE": -1.1}, "spread_in_decades": 1.2}, {"celsius": 600, "log10_per_second": {"r²SCAN+rVV10": 0.9, "HSE06-D3(BJ)": 0.7, "rev-vdW-DF2": 1.6, "RPBE": 2.1}, "spread_in_decades": 0.9}, {"celsius": 800, "log10_per_second": {"r²SCAN+rVV10": 3.1, "HSE06-D3(BJ)": 2.9, "rev-vdW-DF2": 3.7, "RPBE": 4.1}, "spread_in_decades": 0.8}, {"celsius": 1000, "log10_per_second": {"r²SCAN+rVV10": 4.6, "HSE06-D3(BJ)": 4.5, "rev-vdW-DF2": 5.1, "RPBE": 5.4}, "spread_in_decades": 0.6}]}]}, "notes": ["Some of this surface's bare mixed dimers have Si up, as a row's tilts were started alternating. ", "HSE06-D3(BJ)'s values are less sure, since the program warned of the surface before the step, the saddle, the path's end and the adsorbed complex (dispersion reference change)."], "states": {"about": "All of these are r²SCAN+rVV10's, unless a key names another method. An atom's number is its place in the cell, and a bonded neighbour is any atom within about 1.3 times the sum of the covalent radii, which at a saddle can be a mere contact. Energies count from the surface before the step, with any arriving gas far away. An imaginary wavenumber is from DFT's curvature along a direction that the optimiser's model gave, so its size is a lower limit. Stiff vibrations are the harmonic ones above 1300 cm⁻¹, of the atoms around the reacting bonds alone. Bader's charges are left out where their basins were doubtful, and on a slab with covalent bonds between like atoms, where their signs can mislead. Löwdin's are on another scale, and are too positive by the electrons that their orbitals miss, as their mean shows. A slab's gap and edges are those of the whole thin slab at its k-points, surface states and underside included, so they aren't the material's own. Those points omit Γ, so they can overstate even the slab's gap, and serve only to compare states. Where a molecule has no bound empty level, its LUMO is a state of its box. The dipole is the whole cell's, and is positive where its positive end is on top.", "in_order": [{"state": "the surface before the step", "is": "a minimum", "bonded_neighbours_Å": {"Si11": "Si12 2.33, Si27 2.39, Ge23 2.43", "Si12": "Si11 2.33, Ge24 2.37, Ge28 2.38"}, "loewdin_charges_e": {"Si11": -0.11, "Si12": 0.26, "mean of all atoms": 0.03}, "gap_eV": {"r²SCAN+rVV10": 0.61, "HSE06-D3(BJ)": 0.98}, "band_edges_from_the_vacuum_eV": {"r²SCAN+rVV10": {"highest_filled": -5.25, "lowest_empty": -4.64}, "HSE06-D3(BJ)": {"highest_filled": -5.38, "lowest_empty": -4.4}}, "dipole_e_Å": -0.26}, {"state": "the arriving gas", "is": "a molecule of Si₂H₆", "lengths_Å": {"Si146–H147": 1.48}, "stiff_vibrations_per_cm": [2209, 2214, 2215, 2216, 2224, 2225], "bonded_neighbours_Å": {"Si146": "H149 1.48, H148 1.48, H147 1.48, Si145 2.34", "H147": "Si146 1.48"}, "loewdin_charges_e": {"Si146": 0.4, "H147": -0.07, "mean of all atoms": 0.05}, "homo_lumo_gap_eV": {"r²SCAN+rVV10": 7.19, "HSE06-D3(BJ)": 7.45}}, {"state": "the adsorbed complex", "is": "a minimum off the path, the lowest that was found with the gas whole, which may lie at another site", "energy_eV": -0.65, "lengths_Å": {"Si146–H147": 1.48, "H152–Si13": 1.77, "Si145–Si13": 3.08}, "stiff_vibrations_per_cm": [1806, 2214, 2220, 2230, 2233, 2251], "bonded_neighbours_Å": {"Si13": "H152 1.77, Si29 2.35, Si25 2.36, Ge14 2.50", "Si145": "H150 1.48, H151 1.48, H152 1.56, Si146 2.34", "Si146": "H148 1.48, H149 1.48, H147 1.48, Si145 2.34", "H147": "Si146 1.48", "H152": "Si145 1.56, Si13 1.77"}, "loewdin_charges_e": {"Si13": 0.24, "Si145": 0.5, "Si146": 0.41, "H147": -0.05, "H152": -0.08, "mean of all atoms": 0.04}, "gap_eV": {"r²SCAN+rVV10": 0.68, "HSE06-D3(BJ)": 1.05}, "dipole_e_Å": 0.09, "other_bonds_since_the_reactants": "Si13–H152 formed"}, {"state": "the path's start", "is": "a minimum", "energy_eV": -0.52, "lengths_Å": {"Si146–Si11": 3.43, "H147–Si12": 1.76, "Si146–H147": 1.57}}, {"state": "the saddle", "is": "a saddle", "energy_eV": -0.38, "lengths_Å": {"Si146–Si11": 2.79, "H147–Si12": 1.6, "Si146–H147": 1.73}, "angles_deg": {"H147–Si146–Si11": 80, "Si146–H147–Si12": 117}, "imaginary_wavenumber_per_cm": 137, "stiff_vibrations_per_cm": [1713, 2101, 2178, 2184, 2202, 2221], "bonded_neighbours_Å": {"Si11": "Si27 2.38, Si12 2.39, Si146 2.79, Ge23 2.42", "Si12": "H147 1.60, Si11 2.39, Si146 2.85, Ge28 2.40, Ge24 2.40", "Si146": "H148 1.48, H149 1.50, H147 1.73, Si145 2.33, Si11 2.79, Si12 2.85", "H147": "Si12 1.60, Si146 1.73"}, "loewdin_charges_e": {"Si11": -0.14, "Si12": 0.25, "Si146": 0.47, "H147": -0.05, "mean of all atoms": 0.04}, "gap_eV": {"r²SCAN+rVV10": 0.63, "HSE06-D3(BJ)": 0.99}, "dipole_e_Å": -0.05}, {"state": "the path's end", "is": "a minimum", "energy_eV": -2.44, "lengths_Å": {"Si146–Si11": 2.34, "H147–Si12": 1.49, "Si146–H147": 3.78}, "stiff_vibrations_per_cm": [2154, 2157, 2180, 2191, 2199, 2217], "bonded_neighbours_Å": {"Si11": "Si146 2.34, Si27 2.37, Si12 2.40, Ge23 2.41", "Si12": "H147 1.49, Ge28 2.40, Ge24 2.40, Si11 2.40", "Si146": "H148 1.49, H149 1.49, Si11 2.34, Si145 2.34", "H147": "Si12 1.49"}, "loewdin_charges_e": {"Si11": 0.05, "Si12": 0.2, "Si146": 0.27, "H147": -0.04, "mean of all atoms": 0.03}, "gap_eV": {"r²SCAN+rVV10": 0.66, "HSE06-D3(BJ)": 1.03}, "dipole_e_Å": -0.13}]}, "structures": {"about": "Positions in Å of the reacting groups and the atoms that hold them, with the vacuum along +z. The slab is periodic in its plane, so two bonded atoms may be printed a cell apart. The minima and saddles are r²SCAN+rVV10's.", "the path's start": "Si11 8.53 7.96 15.45; Si12 10.85 7.87 14.86; Ge23 7.96 6.05 14.05; Ge24 11.68 5.78 14.01; Si27 8.01 9.75 13.95; Ge28 11.68 9.91 13.92; Si145 9.44 6.49 18.47; Si146 11.00 8.10 17.82; H147 11.63 7.75 16.43; H148 10.48 9.48 17.68; H149 12.25 8.12 18.62; H150 8.26 7.19 19.03; H151 9.05 5.59 17.36; H152 10.07 5.67 19.54", "the saddle": "Si11 8.59 7.93 15.32; Si12 10.94 7.87 14.91; Ge23 7.97 6.00 14.01; Ge24 11.68 5.77 14.01; Si27 8.00 9.78 13.94; Ge28 11.68 9.92 13.90; Si145 8.66 6.46 18.36; Si146 10.15 8.10 17.64; H147 11.39 7.91 16.44; H148 9.67 9.51 17.67; H149 11.39 8.09 18.48; H150 7.36 7.15 18.53; H151 8.53 5.39 17.33; H152 9.07 5.80 19.63", "the path's end": "Si11 8.70 7.95 15.19; Si12 11.10 7.90 15.14; Ge23 7.97 5.97 14.01; Ge24 11.67 5.84 14.04; Si27 8.01 9.81 13.90; Ge28 11.68 9.87 13.91; Si145 5.60 7.58 17.47; Si146 7.89 8.03 17.38; H147 11.58 7.96 16.55; H148 8.19 9.38 17.95; H149 8.61 7.00 18.18; H150 4.85 8.57 16.65; H151 5.36 6.22 16.91; H152 5.07 7.62 18.86"}, "notes_on_the_results": {"doubts": ["The program warned of the lowest product in HSE06-D3(BJ) (dispersion reference change)."]}, "run_times": ["relaxations with the learned potential PET-MAD and D3(BJ) (144 atoms): 49 s on 8 vCPUs (AMD EPYC).", "r²SCAN+rVV10 relaxation in our DFT code, with the learned potential PET-MAD choosing the steps, 12 runs (144 to 152 atoms): 131 to 321 s each on 16 vCPUs (AMD EPYC, Intel Xeon).", "r²SCAN+rVV10 single point in our DFT code, with a search for lower electronic states, 15 runs (144 to 152 atoms): 261 to 587 s each on 16 vCPUs (AMD EPYC, Intel Xeon).", "search for the step's paths with the learned potential PET-MAD and D3(BJ), 2 runs (152 to 166 atoms): 3,468 to 4,516 s each on 16 vCPUs (AMD EPYC).", "r²SCAN+rVV10 relaxation of a molecule in our DFT code, with the learned potential PET-MAD choosing the steps (8 atoms): 16 s on 8 vCPUs (AMD EPYC).", "r²SCAN+rVV10 single point of a molecule in our DFT code, with a search for lower electronic states (8 atoms): 25 s on 8 vCPUs (AMD EPYC).", "r²SCAN+rVV10 search for saddles and their ends in our DFT code, with the learned potential PET-MAD choosing the steps (152 atoms): 1,882 s on 16 vCPUs (AMD EPYC).", "search for the lowest product with the learned potential PET-MAD and D3(BJ) (152 atoms): 634 s on 16 vCPUs (AMD EPYC).", "rev-vdW-DF2 single point in our DFT code, with a search for lower electronic states, 2 runs (144 to 152 atoms): 147 to 160 s each on 16 vCPUs (AMD EPYC, Intel Xeon).", "RPBE single point in our DFT code, with a search for lower electronic states, 2 runs (144 to 152 atoms): 142 to 157 s each on 16 vCPUs (AMD EPYC, Intel Xeon).", "HSE06-D3(BJ) single point in our DFT code, with a search for lower electronic states (152 atoms): 44 s on one H100.", "rev-vdW-DF2 single point of a molecule in our DFT code, with a search for lower electronic states (8 atoms): 11 s on 8 vCPUs (AMD EPYC).", "RPBE single point of a molecule in our DFT code, with a search for lower electronic states (8 atoms): 6 s on 8 vCPUs (AMD EPYC).", "HSE06-D3(BJ) single point of a molecule in our DFT code, with a search for lower electronic states (8 atoms): 13 s on 8 vCPUs (AMD EPYC).", "HSE06-D3(BJ) single point in our DFT code, with a search for lower electronic states (144 atoms): 35 s on one H200.", "rev-vdW-DF2 single points on 3 structures in our DFT code, with a search for lower electronic states (152 atoms): 486 s on 16 vCPUs (Intel Xeon).", "RPBE single points on 3 structures in our DFT code, with a search for lower electronic states (152 atoms): 497 s on 16 vCPUs (AMD EPYC).", "HSE06-D3(BJ) single points on 3 structures in our DFT code, with a search for lower electronic states (152 atoms): 86 s on one H200.", "r²SCAN+rVV10 force constants by finite differences in our DFT code, 4 runs (144 to 152 atoms): 979 to 2,292 s each on 16 vCPUs (AMD EPYC).", "r²SCAN+rVV10 force constants by finite differences in our DFT code (8 atoms): 80 s on 8 vCPUs (AMD EPYC)."]}